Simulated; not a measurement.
{"formula": "Ca3Al2As4", "space_group": "C2/c", "property": "infrared spectrum", "method": {"name": "r²SCAN, from the harmonic vibrations at Γ and the Born charges", "program": "dft", "known_error": "In our tests of r²SCAN on 200 measured infrared and Raman lines of 41 crystals, half of the frequencies were within 1.6% and nine in ten within 7%, soft ones worst, but no intensity was compared with a measurement."}, "notes": ["By symmetry, the optical modes are 13Ag + 14Bg, seen in Raman spectra alone; and 12Au + 12Bu, seen in infrared spectra alone.", "Only a few kinds of bond are examined in naming a mode's motion, so it may also stretch others.", "The lines are at their harmonic, transverse frequencies. Stability away from Γ wasn't calculated. Intensities are areas, averaged over directions and for a mole of the formula as it's written. A relative one has the largest as 100, and is null where symmetry forbids the line. Brackets give the direction of the field that is absorbed. Only the main shares of the kinetic energy are given.", "The remaining notes are on the crystal's structure and ground state.", "The gap in r²SCAN is typically 20 to 30% too narrow, by our tests."], "caution": "Some of these results are doubtful; see the notes after them.", "structure": {"cell": {"a": 12.982, "b": 10.108, "c": 6.636, "beta": 90.79}, "sites": [["Ca", "4e", 0, 0.0988, 0.25], ["Ca", "8f", 0.1214, 0.372, 0.9758], ["Al", "8f", 0.2038, 0.1241, 0.5891], ["As", "8f", 0.1115, 0.3294, 0.4763], ["As", "8f", 0.1544, 0.088, 0.9381]], "relaxed_in": "r²SCAN", "starting_structure": "a calculated one from the Materials Project"}, "values": {"infrared_active_lines": 24, "strongest_line_cm-1": 339, "its_intensity_km_per_mol": 529, "total_intensity_km_per_mol": 3766, "highest_polar_longitudinal_frequency_cm-1": 367, "lines": [{"frequency_cm-1": 73, "symmetry": "Ag", "relative_intensity": null, "raman_active": true, "kinetic_energy": "Ca 95%"}, {"frequency_cm-1": 79, "symmetry": "Bu (⊥ b)", "relative_intensity": 64, "raman_active": false, "kinetic_energy": "Ca 80%, As 19%"}, {"frequency_cm-1": 83, "symmetry": "Bg", "relative_intensity": null, "raman_active": true, "kinetic_energy": "As 69%, Ca 28%"}, {"frequency_cm-1": 85, "symmetry": "Ag", "relative_intensity": null, "raman_active": true, "kinetic_energy": "As 80%"}, {"frequency_cm-1": 87, "symmetry": "Au (∥ b)", "relative_intensity": 0, "raman_active": false, "kinetic_energy": "As 56%, Ca 38%"}, {"frequency_cm-1": 93, "symmetry": "Bu (⊥ b)", "relative_intensity": 1, "raman_active": false, "kinetic_energy": "As 71%, Ca 17%"}, {"frequency_cm-1": 95, "symmetry": "Bg", "relative_intensity": null, "raman_active": true, "kinetic_energy": "Ca 55%, As 44%"}, {"frequency_cm-1": 96, "symmetry": "Ag", "relative_intensity": null, "raman_active": true, "kinetic_energy": "As 87%"}, {"frequency_cm-1": 97, "symmetry": "Au (∥ b)", "relative_intensity": 0, "raman_active": false, "kinetic_energy": "As 85%"}, {"frequency_cm-1": 104, "symmetry": "Bg", "relative_intensity": null, "raman_active": true, "kinetic_energy": "As 71%, Ca 24%"}, {"frequency_cm-1": 110, "symmetry": "Au (∥ b)", "relative_intensity": 0, "raman_active": false, "kinetic_energy": "Ca 74%, As 25%"}, {"frequency_cm-1": 115, "symmetry": "Bg", "relative_intensity": null, "raman_active": true, "kinetic_energy": "As 61%, Ca 35%"}, {"frequency_cm-1": 116, "symmetry": "Ag", "relative_intensity": null, "raman_active": true, "kinetic_energy": "As 78%, Al 18%"}, {"frequency_cm-1": 117, "symmetry": "Au (∥ b)", "relative_intensity": 1, "raman_active": false, "kinetic_energy": "As 67%, Ca 18%, Al 15%"}, {"frequency_cm-1": 118, "symmetry": "Bu (⊥ b)", "relative_intensity": 2, "raman_active": false, "kinetic_energy": "As 84%"}, {"frequency_cm-1": 134, "symmetry": "Bg", "relative_intensity": null, "raman_active": true, "kinetic_energy": "As 78%"}, {"frequency_cm-1": 138, "symmetry": "Ag", "relative_intensity": null, "raman_active": true, "kinetic_energy": "As 64%, Ca 23%"}, {"frequency_cm-1": 140, "symmetry": "Bu (⊥ b)", "relative_intensity": 6, "raman_active": false, "kinetic_energy": "As 79%, Ca 17%"}, {"frequency_cm-1": 144, "symmetry": "Bg", "relative_intensity": null, "raman_active": true, "kinetic_energy": "As 55%, Ca 38%"}, {"frequency_cm-1": 150, "symmetry": "Ag", "relative_intensity": null, "raman_active": true, "kinetic_energy": "As 64%, Ca 30%"}, {"frequency_cm-1": 154, "symmetry": "Bu (⊥ b)", "relative_intensity": 13, "raman_active": false, "kinetic_energy": "Ca 80%, As 15%"}, {"frequency_cm-1": 158, "symmetry": "Au (∥ b)", "relative_intensity": 7, "raman_active": false, "kinetic_energy": "Ca 50%, As 42%"}, {"frequency_cm-1": 165, "symmetry": "Bg", "relative_intensity": null, "raman_active": true, "kinetic_energy": "Ca 76%, As 21%"}, {"frequency_cm-1": 172, "symmetry": "Au (∥ b)", "relative_intensity": 28, "raman_active": false, "kinetic_energy": "Ca 64%, As 35%"}, {"frequency_cm-1": 172, "symmetry": "Bu (⊥ b)", "relative_intensity": 32, "raman_active": false, "kinetic_energy": "As 53%, Ca 42%"}, {"frequency_cm-1": 173, "symmetry": "Ag", "relative_intensity": null, "raman_active": true, "kinetic_energy": "As 52%, Ca 43%"}, {"frequency_cm-1": 175, "symmetry": "Ag", "relative_intensity": null, "raman_active": true, "kinetic_energy": "Ca 83%"}, {"frequency_cm-1": 177, "symmetry": "Bg", "relative_intensity": null, "raman_active": true, "kinetic_energy": "Ca 61%, As 30%"}, {"frequency_cm-1": 177, "symmetry": "Au (∥ b)", "relative_intensity": 2, "raman_active": false, "kinetic_energy": "As 60%, Ca 31%"}, {"frequency_cm-1": 181, "symmetry": "Bu (⊥ b)", "relative_intensity": 32, "raman_active": false, "kinetic_energy": "Ca 57%, As 42%"}, {"frequency_cm-1": 197, "symmetry": "Au (∥ b)", "relative_intensity": 30, "raman_active": false, "kinetic_energy": "As 91%"}, {"frequency_cm-1": 200, "symmetry": "Bu (⊥ b)", "relative_intensity": 86, "raman_active": false, "kinetic_energy": "Ca 65%, As 28%"}, {"frequency_cm-1": 202, "symmetry": "Ag", "relative_intensity": null, "raman_active": true, "kinetic_energy": "As 69%, Ca 30%"}, {"frequency_cm-1": 205, "symmetry": "Au (∥ b)", "relative_intensity": 61, "raman_active": false, "kinetic_energy": "Ca 77%, As 21%"}, {"frequency_cm-1": 206, "symmetry": "Bg", "relative_intensity": null, "raman_active": true, "kinetic_energy": "Ca 59%, As 38%"}, {"frequency_cm-1": 208, "symmetry": "Bg", "relative_intensity": null, "raman_active": true, "kinetic_energy": "As 62%, Ca 36%"}, {"frequency_cm-1": 213, "symmetry": "Ag", "relative_intensity": null, "raman_active": true, "kinetic_energy": "Ca 63%, As 33%"}, {"frequency_cm-1": 237, "symmetry": "Bu (⊥ b)", "relative_intensity": 19, "raman_active": false, "kinetic_energy": "Ca 68%, As 30%"}, {"frequency_cm-1": 243, "symmetry": "Bg", "relative_intensity": null, "raman_active": true, "kinetic_energy": "Ca 63%, As 30%"}, {"frequency_cm-1": 273, "symmetry": "Ag", "relative_intensity": null, "raman_active": true, "kinetic_energy": "Al 82%, As 16%", "motion": "stretches Al–As"}, {"frequency_cm-1": 280, "symmetry": "Bg", "relative_intensity": null, "raman_active": true, "kinetic_energy": "Al 78%", "motion": "stretches Al–As"}, {"frequency_cm-1": 314, "symmetry": "Au (∥ b)", "relative_intensity": 98, "raman_active": false, "kinetic_energy": "Al 74%, As 26%", "motion": "stretches Al–As"}, {"frequency_cm-1": 318, "symmetry": "Bu (⊥ b)", "relative_intensity": 54, "raman_active": false, "kinetic_energy": "Al 78%, As 18%", "motion": "stretches Al–As"}, {"frequency_cm-1": 321, "symmetry": "Au (∥ b)", "relative_intensity": 49, "raman_active": false, "kinetic_energy": "Al 86%", "motion": "stretches Al–As"}, {"frequency_cm-1": 323, "symmetry": "Ag", "relative_intensity": null, "raman_active": true, "kinetic_energy": "Al 71%, As 29%", "motion": "stretches Al–As"}, {"frequency_cm-1": 326, "symmetry": "Bu (⊥ b)", "relative_intensity": 18, "raman_active": false, "kinetic_energy": "Al 76%, As 18%", "motion": "stretches Al–As"}, {"frequency_cm-1": 338, "symmetry": "Bg", "relative_intensity": null, "raman_active": true, "kinetic_energy": "Al 85%", "motion": "stretches Al–As"}, {"frequency_cm-1": 339, "symmetry": "Bu (⊥ b)", "relative_intensity": 100, "raman_active": false, "kinetic_energy": "Al 82%, As 16%", "motion": "stretches Al–As"}, {"frequency_cm-1": 351, "symmetry": "Au (∥ b)", "relative_intensity": 9, "raman_active": false, "kinetic_energy": "Al 80%", "motion": "stretches Al–As"}, {"frequency_cm-1": 359, "symmetry": "Bg", "relative_intensity": null, "raman_active": true, "kinetic_energy": "Al 82%, As 17%", "motion": "stretches Al–As"}, {"frequency_cm-1": 368, "symmetry": "Ag", "relative_intensity": null, "raman_active": true, "kinetic_energy": "Al 87%", "motion": "stretches Al–As"}]}, "ground_state": {"method": "r²SCAN", "program": "dft", "energy_above_hull_meV_per_atom": 0, "magnetic_order": "none"}, "notes_on_the_results": {"notes": ["The second strongest line, at 314 cm⁻¹, is 98% as strong as the strongest, so a small error could make them change places.", "The Born charges, as means over directions and each element's atoms, are 2.41 for Ca, 2.20 for Al and −2.91 for As. A line's dipole needn't follow from the mean Born charges, since their principal values run from 1.75 to 2.97 for Ca, from 1.69 to 2.78 for Al and from −3.35 to −2.27 for As."]}, "run_times": {"this_property": ["r²SCAN DFPT Γ-point phonons, permittivity and Born charges with their ground state (18 atoms, 54 k-points, further k-points of its own for the field's response): 3.0 min on 16 vCPUs (AMD EPYC)."]}}